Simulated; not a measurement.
{"formula": "La2Zn4GaAl3", "space_group": "P-4m2", "property": "relaxed structure and formation energy", "method": {"name": "r²SCAN", "program": "dft", "known_error": "On alloys and other crystals with few anions or none in our tests, it missed measured formation enthalpies by 0.05 eV per atom and volumes by 1.5% on average. Its competing phases and elements may have used any of our builds. Put on one zero, their energies agreed within 0.13 meV per atom in nine of ten, but about one magnetic run in fifty ended in another state."}, "notes": ["A learned potential took the relaxation's first steps, and DFT finished it. No distortion of lower symmetry was looked for, except any that an order of spins or orbitals brings, so the crystal may be unstable against one.", "The hull is built from a list of measured and predicted phases of these elements, in the same method. Most of those were relaxed by a learned potential and then loosely by DFT, which in a few left the potential's cell as it was.", "The states at the Fermi level are averaged over about 0.1 eV.", "A label such as Zn1 counts that element's sites, in the structure's order.", "Our list of phases has no other structure of this formula, so none was compared."], "structure": {"cell": {"a": 4.312, "c": 10.654}, "sites": [["La", "2g", 0, 0.5, 0.2488], ["Zn", "1a", 0, 0, 0], ["Zn", "1b", 0.5, 0.5, 0], ["Zn", "2g", 0, 0.5, 0.6348], ["Ga", "1c", 0.5, 0.5, 0.5], ["Al", "1d", 0, 0, 0.5], ["Al", "2g", 0, 0.5, 0.8704]], "relaxed_in": "r²SCAN", "before_relaxation": {"source": "a calculated one from the Alexandria database", "space_group": "P-4m2", "cell": {"a": 4.33, "c": 10.736}, "sites": [["La", "2g", 0, 0.5, 0.2491], ["Zn", "1a", 0, 0, 0], ["Zn", "1b", 0.5, 0.5, 0], ["Zn", "2g", 0, 0.5, 0.6356], ["Ga", "1c", 0.5, 0.5, 0.5], ["Al", "1d", 0, 0, 0.5], ["Al", "2g", 0, 0.5, 0.8686]]}}, "values": {"formation_energy_eV_per_atom": -0.491, "energy_above_hull_meV_per_atom": 37, "cohesive_energy_eV_per_atom": 3.23, "band_gap_eV": 0.0, "states_at_fermi_level_per_eV_per_atom": 0.3, "unenhanced_sommerfeld_coefficient_mJ_per_K2_per_mol_of_atoms": 0.71, "density_g_per_cm3": 5.78, "volume_Å3_per_atom": 19.81, "magnetic_order": "none", "dimensions_of_bonding": 3, "is_polar": false, "nearest_neighbours_Å": {"Zn–Al": 2.51, "Zn–Ga": 2.59, "La–Zn": 3.29}, "neighbours": {"La": "8 Zn (4 at 3.29 and 4 at 3.42 Å), 6 Al (4 at 3.30 and 2 at 3.44 Å) and 2 Ga at 3.44 Å", "Zn1 and Zn2": "4 Al at 2.56 Å, 4 Zn at 3.05 Å and 4 La at 3.42 Å [distorted cuboctahedron]", "Zn3": "3 Al (1 at 2.51 and 2 at 2.59 Å), 2 Ga at 2.59 Å and 4 La at 3.29 Å", "Ga": "4 Zn at 2.59 Å, 4 Al at 3.05 Å and 4 La at 3.44 Å [distorted cuboctahedron]", "Al1": "4 Zn at 2.59 Å, 4 Ga at 3.05 Å and 4 La at 3.44 Å [distorted cuboctahedron]", "Al2": "5 Zn (1 at 2.51 and 4 at 2.56 Å) and 4 La at 3.30 Å"}, "lowest_mixture_of_other_formulas": [{"formula": "LaZn2Al2", "space_group": "I4/mmm", "share_of_atoms": 0.75, "formation_energy_eV_per_atom": -0.507, "structure_is_from": "the Materials Project"}, {"formula": "LaZn2Ga2", "space_group": "I4/mmm", "share_of_atoms": 0.25, "formation_energy_eV_per_atom": -0.59, "structure_is_from": "Alexandria"}], "energy_above_that_mixture_meV_per_atom": 37}, "notes_on_the_results": {"notes": ["The formation energy is relative to double hcp La, hcp Zn, α-Ga and fcc Al.", "No lower state came from starting with parallel or opposed spins."]}, "run_times": {"relaxation_and_ground_state": ["The learned potential PET-MAD, first guess at the structure, which DFT may not use (10 atoms): 17 s on 4 vCPUs (AMD EPYC).", "r²SCAN single point, 8 runs (10 atoms): from 10 s (192 k-points, light settings) to 29 s (192 k-points, spin-polarised, light settings) on 4 vCPUs (AMD EPYC), summing to 2.4 min.", "r²SCAN single point, 4 runs (20 atoms, spin-polarised, light settings): from 11 s to 17 s (both of those: 96 k-points) on 16 vCPUs (AMD EPYC), summing to 54 s.", "r²SCAN relaxation (10 atoms, 196 k-points, 5 steps): 24 s on 4 vCPUs (AMD EPYC).", "r²SCAN single point with band energies (10 atoms, 256 k-points, bands at 115 k-points): 14 s on 16 vCPUs (AMD EPYC).", "Together these used 31 vCPU-minutes."]}}